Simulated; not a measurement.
{"formula": "Ag3Rh(PO4)2", "space_group": "C2/m", "property": "band gap under pressure", "method": {"name": "r²SCAN, from cells of slightly less and more volume with the shape and atoms relaxed, at 0 K", "program": "dft", "known_error": "In our tests of r²SCAN on nine mostly stiff crystals without moments, the gap's dE/d ln V was on average 1.0 eV from the measured one and its dE/dP 7 meV per GPa, though a soft crystal's error per GPa can be many times that."}, "notes": ["The remaining notes are on the crystal's structure and ground state.", "r²SCAN puts Cu's and Ag's filled d levels too high, so such a compound's gap is typically 0.8 to 1.5 eV too narrow, and can close."], "caution": "Some of these results are doubtful; see the notes after them.", "values": {"gap_slope_with_pressure_meV_per_GPa": 36.7, "gap_slope_with_log_volume_eV": -4.25, "least_direct_gap_slope_with_log_volume_eV": -3.4, "hydrostatic_bulk_modulus_GPa": 116}, "structure": {"cell": {"a": 8.481, "b": 5.378, "c": 7.307, "beta": 93.42}, "sites": [["Ag", "2a", 0, 0, 0], ["Ag", "4i", 0.3262, 0, 0.826], ["Rh", "2c", 0, 0, 0.5], ["P", "4i", 0.3409, 0, 0.3074], ["O", "4i", 0.238, 0, 0.4714], ["O", "4i", 0.2447, 0, 0.1229], ["O", "8j", 0.0481, 0.2673, 0.6936]], "relaxed_in": "r²SCAN", "starting_structure": "a guess, made by putting other elements into another crystal's structure, and relaxing or resizing it with learned potentials"}, "ground_state": {"method": "r²SCAN", "program": "dft", "energy_above_hull_meV_per_atom": 2, "band_gap_eV": 1.58, "magnetic_order": "none"}, "notes_on_the_results": {"notes": ["With 2% less and more volume (steps of 0.02 in ln V), and the shape and atoms relaxed, the pressure changes by +2.44 and −2.19 GPa, which is a bulk modulus of 116 GPa. Each 1% of volume changes a by 0.34%, b by 0.26% and c by 0.42%, and the angles too.", "The r²SCAN gap changes by +86 meV when squeezed and by −84 meV when stretched, so dE/d ln V is −4.25 eV and dE/dP is 36.7 meV per GPa.", "The least direct gap changes by +67 meV when squeezed and by −69 meV when stretched, so its dE/d ln V is −3.40 eV and its dE/dP is 29.3 meV per GPa.", "A small strain leads to a lower energy, so the structure may be unstable, and these results are for it with its symmetry kept."]}, "run_times": {"this_property": ["r²SCAN relaxation in a fixed cell, 9 runs (14 atoms, 240 k-points): from 9 s (2 steps) to 22 s (7 steps) on 16 vCPUs (AMD EPYC), summing to 2.6 min.", "r²SCAN single point with band energies, 3 runs (14 atoms, bands at 54 k-points): from 12 s (64 k-points) to 12 s (63 k-points) on 4 vCPUs (AMD EPYC), summing to 36 s.", "Together these used 43 vCPU-minutes."]}}